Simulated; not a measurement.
{"series": "Selective deposition: Hf(MeCp)₂Me(OMe) [methoxo(methyl)bis(methylcyclopentadienyl)hafnium], with no inhibitor, on two surfaces. The first is bare Cu(111), and the second is each member in turn", "what_changes": "the second surface", "about": "These values are gathered from the members' own records, and the series may have further members that aren't given here. A pair of members is compared in the methods that have both. The methods disagree on it if two put it in opposite orders, each by more than any stated margin, and it's otherwise too close to tell if one is within that margin. Signs are counted likewise. A percentage is null where the mean size is within the margin. Agreement between methods doesn't show that they're right.", "quantities": [{"quantity": "the precursor's binding energy on the first clean surface less that on the second, in eV, which is negative where the first binds it more strongly", "methods_and_checks": ["Plane-wave PAW DFT, on periodic slabs. Learned potentials quenched any glass and proposed the poses and paths, and r²SCAN+rVV10 refined the lowest, so it gives the structures, bond lengths and charges. The other functionals' energies are single points on those structures, with hybrids only where the slab has a gap. A lower pose or path may exist, and only a few sorts of first reaction were searched. This method's transition states missed our check against measurements: r²SCAN+rVV10 put 18 of 19, mostly of small molecules on silicon and metals, lower against the gas than experiments do, and was off by 0.38 eV on average (76% of their mean size, or 3.7 decades in a rate at 250 °C), and rev-vdW-DF2 by 0.30 eV (59%). A second check judged r²SCAN+rVV10's mean errors by pass marks that we fixed beforehand. Its measurements are mostly of small molecules, and its desorptions mostly of weakly bound ones, near 200 K. The 55 free-energy barriers to desorption from metals were 22% off, mostly too high, which passes, but is no better than guessing one value for all (rev-vdW-DF2 was 30% off, mostly too low, and misses). Without Au and Ag r²SCAN+rVV10's error is 32%, which would miss. The 31 on bare oxides and graphite were 18% off, which passes (rev-vdW-DF2 was 29% off, and misses). The 20 prefactors of desorption were 1.5 decades off, mostly too high, which only just passes, but is no better than guessing one value for all. The 16 free-energy barriers to a first reaction on metals were 26% off, mostly too low, which misses (rev-vdW-DF2 was 26% off, mostly too low, and misses). The 14 free-energy barriers to a layer's decomposition on metals were 51% off, mostly too high, which misses, and is no better than guessing one value for all (rev-vdW-DF2 was 50% off, and misses). The worst was four times too high, in a perfect layer that left its fragments no free site, and 3 more layers gave no value. The 10 chances that a precursor reacts at a collision were 4.2 decades off, too high in 8, which misses, and is no better than guessing one value for all (rev-vdW-DF2 was 4.0 decades off, too high in 8, and misses). About half of those references are our estimates from the dose that saturates a face, whereas the calculation is for its best site. The 12 chances that H₂ or CH₄ reacts at a collision with a metal were 1.6 decades off, too high in 12, which passes (rev-vdW-DF2 was 1.0 decades off, too high in 10, and passes). The 43 full layers' densities were 27% off, which misses. On metals the outcome was right for 42 of 43 molecules that react on heating, and 18 of 27 that leave whole, which misses. Another 5 of its slowest cases hadn't ended. No rate was checked for a precursor of Mo, Ru or Hf, on a native oxide, or for any precursor on a layer. These are calculated steps on ideal slabs, and no forecast of whether or where a film grows, even where the methods agree. A rule that we built on such steps called 22 of 50 published cases of selective deposition rightly (44%), where always saying “no selectivity” gets 25."], "members": [{"member": "4H-SiC(0001), with one H on each top Si atom", "r²SCAN+rVV10": -0.58, "rev-vdW-DF2": -0.28, "optB88-vdW": -0.22}, {"member": "4H-SiC(0001), with one OH on each top Si atom", "r²SCAN+rVV10": -0.36, "rev-vdW-DF2": -0.18, "optB88-vdW": -0.05}, {"member": "AlN(0001), with NH₂ on three in four of the top Al atoms and NH₃ on the rest", "r²SCAN+rVV10": -0.36, "rev-vdW-DF2": -0.15, "optB88-vdW": -0.03}, {"member": "amorphous Al₂O₃ with 7.2 F per nm²", "r²SCAN+rVV10": 1.03, "rev-vdW-DF2": 1.12, "optB88-vdW": 1.27}, {"member": "amorphous Al₂O₃ with 7.2 OH per nm²", "note": "Its binding on Al₂O₃ has these doubts. The face has rearranged under the bound molecule, in that 1 of its Al–O bonds parted. The binding includes that, and no barrier to it was searched for.", "r²SCAN+rVV10": 0.28, "rev-vdW-DF2": 0.3, "optB88-vdW": 0.45}, {"member": "amorphous HfO₂ with 6.7 F per nm²", "r²SCAN+rVV10": 0.81, "rev-vdW-DF2": 0.7, "optB88-vdW": 0.95}, {"member": "amorphous HfO₂ with 6.7 OH per nm²", "r²SCAN+rVV10": 0.37, "rev-vdW-DF2": 0.43, "optB88-vdW": 0.63}, {"member": "amorphous InGaZnO₄ with 6.9 OH per nm²", "r²SCAN+rVV10": 0.46, "rev-vdW-DF2": 0.49, "optB88-vdW": 0.67}, {"member": "amorphous SiO₂ with 4.1 F per nm²", "note": "Its binding on fluorinated SiO₂ has these doubts. The bound molecule has a bond far longer than in the gas (Hf–O, by 20%), so it's only loosely called whole.", "r²SCAN+rVV10": -0.25, "rev-vdW-DF2": -0.16, "optB88-vdW": -0.04}, {"member": "amorphous SiO₂ with 4.1 OH per nm²", "r²SCAN+rVV10": 0.36, "rev-vdW-DF2": 0.58, "optB88-vdW": 0.77}, {"member": "amorphous SiO₂ with 4.1 Si–CH₃ per nm²", "r²SCAN+rVV10": -0.46, "rev-vdW-DF2": -0.21, "optB88-vdW": -0.1}, {"member": "amorphous Si₂N₂O with 1.7 NH₂, 3.4 OH and 3.4 NH per nm²", "r²SCAN+rVV10": -0.05, "rev-vdW-DF2": 0.17, "optB88-vdW": 0.31}, {"member": "amorphous Si₃N₄ with 4.3 F and 4.3 NH per nm²", "r²SCAN+rVV10": -0.15, "rev-vdW-DF2": 0.03, "optB88-vdW": 0.14}, {"member": "amorphous Ta₂O₅ with 4.7 OH per nm²", "note": "Its binding on Ta₂O₅ has these doubts. The bound molecule has a bond far longer than in the gas (Hf–O, by 21%), so it's only loosely called whole.", "r²SCAN+rVV10": 0.77, "rev-vdW-DF2": 0.78}, {"member": "amorphous TiO₂ with 4.1 OH per nm²", "r²SCAN+rVV10": 0.45, "rev-vdW-DF2": 0.44, "optB88-vdW": 0.61}, {"member": "bare amorphous Al₂O₃", "note": "Its binding on bare Al₂O₃ has these doubts. The bound molecule has a bond far longer than in the gas (Hf–O, by 20%), so it's only loosely called whole.", "r²SCAN+rVV10": 1.63, "rev-vdW-DF2": 1.62, "optB88-vdW": 1.78}, {"member": "bare amorphous HfO₂", "note": "Its binding on bare HfO₂ has these doubts. The bound molecule comes within 2.9 Å of its periodic image, so its energy includes that contact. The bound molecule has a bond far longer than in the gas (Hf–C, by 57%), so it's only loosely called whole. Its binding, and the barriers that count from it, are those of a molecule that has already opened or partly come apart.", "r²SCAN+rVV10": 1.68, "rev-vdW-DF2": 1.46, "optB88-vdW": 1.71}, {"member": "chlorinated monoclinic HfO₂(-111), with 2.3 terminal Cl and 6.9 bridging Cl per nm²", "r²SCAN+rVV10": -0.43, "rev-vdW-DF2": -0.2, "optB88-vdW": -0.13}, {"member": "dried amorphous SiO₂, with strained, exposed Si and 1.4 free OH per nm²", "rev-vdW-DF2": 0.95, "optB88-vdW": 1.19}, {"member": "hydroxylated monoclinic ZrO₂(-111), with 4.5 bridging OH per nm²", "note": "Its binding on ZrO₂ has these doubts. The face has rearranged under the bound molecule, in that 1 of its Zr–O bonds parted. The binding includes that, and no barrier to it was searched for.", "r²SCAN+rVV10": 0.44, "rev-vdW-DF2": 0.35, "optB88-vdW": 0.54}, {"member": "methylated amorphous SiO₂ (a model of SiOCH), with 2.8 Si–CH₃ and 1.4 OH per nm²", "r²SCAN+rVV10": -0.11, "rev-vdW-DF2": 0.12, "optB88-vdW": 0.25}, {"member": "α-cristobalite SiO₂(101) with 4.9 Cl per nm²", "r²SCAN+rVV10": -0.55, "rev-vdW-DF2": -0.3, "optB88-vdW": -0.21}, {"member": "α-cristobalite SiO₂(101) with 4.9 NH₂ per nm²", "r²SCAN+rVV10": -0.22, "rev-vdW-DF2": -0.06, "optB88-vdW": 0.08}, {"member": "α-cristobalite SiO₂(101) with 4.9 Si–H per nm²", "r²SCAN+rVV10": -0.58, "rev-vdW-DF2": -0.31, "optB88-vdW": -0.23}, {"member": "α-cristobalite SiO₂(101) with 4.9 single silanols per nm²", "r²SCAN+rVV10": -0.05, "rev-vdW-DF2": 0.13, "optB88-vdW": 0.24}, {"member": "β-Si₃N₄(0001) with 6.0 OH and 6.0 NH per nm²", "r²SCAN+rVV10": -0.08, "rev-vdW-DF2": 0.1, "optB88-vdW": 0.19}]}]}